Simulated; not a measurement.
{"formula": "Tl2PaU2Se6", "space_group": "C2/m", "property": "band gap", "method": {"name": "HSE06, without phonons or spin–orbit coupling", "program": "dft", "known_error": "We have no test on such magnets, and in our tests on four magnetic dioxides of actinides HSE06 missed the measured gap by 0.3 eV on average."}, "notes": ["The least direct gap is taken within one spin.", "Spin–orbit coupling, which is left out, may narrow this gap.", "In our tests on 202 insulators with thallium, it took 0.15 eV off the gap in the median, and up to 1.0.", "HSE06 with spin–orbit coupling isn't set up here for magnets.", "Coordinates of k are in the reciprocal axes of the conventional cell.", "The remaining notes are on the crystal's structure and ground state.", "Few compounds of Pa have been made, so a missing competing phase is likelier than usual.", "A partly filled 5f shell has several states in r²SCAN, and a calculation can end in one that is up to 0.1 eV per atom above the lowest, with another gap and another ranking of the magnetic orders.", "The ground state's moments on protactinium and uranium are the spins alone, without the orbital moments that spin–orbit coupling brings. The real moments on protactinium and uranium, and their order, may be quite different, or they may vanish.", "r²SCAN puts the filled 5f levels of protactinium and uranium too high and the empty ones too low, so the real gap may be much wider than r²SCAN's.", "The ground state's two gaps alone don't show whether spin–orbit coupling has inverted the bands.", "r²SCAN+rVV10 can choose the wrong magnetic order, or give one to a crystal that really has none."], "caution": "The crystal's structure or ground state is in some doubt; see the notes after the results.", "structure": {"cell": {"a": 7.276, "b": 12.576, "c": 8.1, "beta": 107.57}, "sites": [["Tl", "4g", 0, 0.1684, 0], ["Pa", "2c", 0, 0, 0.5], ["U", "4h", 0, 0.3337, 0.5], ["Se", "4i", 0.2551, 0, 0.289], ["Se", "8j", 0.2338, 0.1638, 0.7093]], "relaxed_in": "r²SCAN+rVV10", "starting_structure": "a calculated one from the Alexandria database"}, "values": {"band_gap_eV": 1.08, "gap_type": "indirect", "valence_top_at": "zone-boundary point k = (0, 1, 0.5)", "conduction_bottom_at": "zone-boundary point k = (0, 1, 0)", "least_direct_gap_eV": 1.16, "least_direct_gap_at": "zone-boundary point k = (0.5, 0.5, −0.5)", "band_gap_with_spin_orbit_eV": null}, "ground_state": {"method": "r²SCAN+rVV10", "program": "dft", "energy_above_hull_meV_per_atom": 45, "band_gap_eV": 0.5, "band_gap_with_spin_orbit_eV": 0.31, "magnetic_order": "ferromagnetic", "kind_of_order_is_decided_in_this_method": false}, "notes_on_the_results": {"notes": ["Both edges belong to the majority spin.", "The remaining notes are on the crystal's structure and ground state.", "The magnetic order is undecided, since the states that were compared may fill their orbitals differently."]}, "run_times": {"this_property": ["HSE06 single point with band energies, 2 runs (11 atoms, 3×3×3 k-mesh, bands at 9 k-points, spin-polarised): 15 min each on 16 vCPUs (Intel Xeon).", "PBEsol+U single point, 2 runs (11 atoms, 8 k-points, spin-polarised): 30 s to 2.7 min each on 4 vCPUs (Intel Xeon).", "PBEsol+U search for the lowest filling of the orbitals (11 atoms, 8 k-points, spin-polarised, light settings): 5.5 min on 4 vCPUs (Intel Xeon).", "Together these used 8.7 vCPU-hours."]}}